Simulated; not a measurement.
{"formula": "Y2AgF7", "space_group": "R-3m", "property": "Bader charges", "method": {"name": "r²SCAN, with Bader's analysis of the density", "program": "our DFT code", "known_error": "In our tests on over 100 crystals, our DFT code's and VASP's mean charges of an element differed by 0.01 e in the median, and by about 0.3 e at most, in perchlorates, where our DFT code's match a calculation with all the electrons."}, "notes": ["A Bader charge is not an oxidation state: in a salt it's usually smaller, and in an alloy it also counts how the atoms share the space.", "Our own script averages the atoms' charges, and gives any maximum of the density on a bond between two like atoms of a non-metal or metalloid to those atoms.", "The remaining notes are on the crystal's structure and ground state.", "r²SCAN puts Cu's and Ag's filled d levels too high, so such a compound's gap is typically 1 to 2 eV too narrow, and can close."], "structure": {"cell": {"a": 3.937, "c": 32.615}, "sites": [["Ag", "3a", 0, 0, 0], ["Y", "6c", 0, 0, 0.4331], ["F", "3b", 0, 0, 0.5], ["F", "6c", 0, 0, 0.0848], ["F", "6c", 0, 0, 0.2194], ["F", "6c", 0, 0, 0.3672]], "relaxed_in": "r²SCAN", "starting_structure": "a calculated one, made by putting other elements into a structure from the Materials Project or the Crystallography Open Database and relaxing it with the learned potential PET-OMat"}, "values": {"mean_charges_e": {"Ag": 0.81, "Y": 2.42, "F": -0.81}, "mean_basin_volumes_Å3": {"Ag": 19.6, "Y": 11.9, "F": 14.6}}, "ground_state": {"method": "r²SCAN", "program": "our DFT code", "energy_above_hull_meV_per_atom": 64, "magnetic_order": "none"}, "run_times": {"this_property": ["Our DFT code, r²SCAN single point with Bader charges (10 atoms, 338 k-points): 8 s on 4 vCPUs (AMD EPYC)."]}}